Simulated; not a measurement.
{"formula": "Na2MnNpSe4", "space_group": "P2/m", "property": "refractive index and optical absorption", "method": {"name": "r²SCAN by independent particles, moved to HSE06's gap, without excitons, local fields, phonons or spin–orbit coupling", "program": "dft", "known_error": "We have no test on magnets, and in our tests on 54 other crystals with direct gaps over 1.2 eV, it missed the refractive index measured below the gap by 3% on average."}, "notes": ["Spin–orbit coupling, which is left out, splits a partly filled f shell, and may change the gap and this spectrum markedly.", "The onsets share the error of HSE06's gap. We have no test on such magnets, and in our tests on four magnetic dioxides of actinides HSE06 missed the measured gap by 0.3 eV on average.", "The remaining notes are on the crystal's structure and ground state.", "A partly filled 5f shell has several states in r²SCAN, and a calculation can end in one that is up to 0.1 eV per atom above the lowest, with another gap and another ranking of the magnetic orders.", "The ground state's moments on neptunium are the spins alone, without the orbital moments that spin–orbit coupling brings. The real moments on neptunium, and their order, may be quite different, or they may vanish.", "r²SCAN puts the filled 5f levels of neptunium too high and the empty ones too low, so the real gap may be much wider than r²SCAN's.", "r²SCAN can choose the wrong magnetic order, or give one to a crystal that really has none."], "caution": "Some of these results are doubtful; see the notes after them.", "structure": {"cell": {"a": 6.888, "b": 4.097, "c": 7.298, "beta": 108.54}, "sites": [["Na", "1a", 0, 0, 0], ["Na", "1e", 0.5, 0.5, 0], ["Mn", "1f", 0, 0.5, 0.5], ["Np", "1g", 0.5, 0, 0.5], ["Se", "2m", 0.2345, 0, 0.7191], ["Se", "2n", 0.2504, 0.5, 0.2695]], "relaxed_in": "r²SCAN", "starting_structure": "a calculated one from the Alexandria database"}, "values": {"refractive_index_at_long_wavelengths": 2.5, "electronic_permittivity": 6.26, "refractive_index_at_589_nm": 2.66, "refractive_index_at_589_nm_by_polarisation": {"at 42° from c": 2.47, "at 23° from a": 2.78, "along b": 2.75}, "birefringence_at_long_wavelengths": 0.303, "birefringence_at_589_nm": 0.31, "abbe_number": null, "onset_of_direct_absorption_at_1_per_μm_eV": 1.74, "onset_above_band_gap_eV": 0.15, "onset_of_direct_absorption_at_10_per_μm_eV": 2.09, "direct_absorption_at_589_nm_per_μm": 11, "efficiency_of_an_ideal_solar_cell_0.5_μm_thick_by_direct_absorption_percent": 25.2}, "ground_state": {"method": "r²SCAN", "program": "dft", "energy_above_hull_meV_per_atom": 9, "magnetic_order": "antiferromagnetic"}, "notes_on_the_results": {"notes": ["Every transition is moved up by 0.85 eV, which makes the least direct gap 1.66 eV, as in HSE06. The band gap in HSE06 is 1.60 eV, and without phonons nothing is absorbed between the two.", "The transition across r²SCAN's least direct gap is forbidden or nearly so: its Kane energy 2|p|²/m is under 0.01 eV. The first transition at that point whose mean Kane energy is 1 eV or more lies 3.03 eV higher.", "The polarisations' onsets lie close together: their spread, from where one reaches 1 per μm to where all do, is 0.06 eV.", "Up to 9 eV, the mean ε₂, smoothed by 0.1 eV, has peaks of 2.0 at 2.1 eV, 5.9 at 5.2 eV and 6.6 at 8.3 eV.", "Light of 589 nm lies above the direct gap, so the index there is the real part of a complex one, which we haven't tested and which can change fast with the wavelength. The mean index doesn't rise from 656 nm to 486, where it is 2.83 and 2.79, so it has no Abbe number.", "Sunlight (AM1.5G) offers 25.6 mA/cm² above the band gap of 1.60 eV, of which a film 500 nm thick on a mirror, with no reflection at its front, absorbs 21.2 by direct transitions. With only the radiative loss of a perfect absorber with that gap, a film's efficiency would be 25.2%. That is as uncertain as the absorption near the edge.", "The shift exceeds the gap that it corrects, so the strength of the absorption near the edge is uncertain. Where that absorption is strong, the index is uncertain too, even at long wavelengths. In a magnet one shift for all transitions is crude, and those within an ion's own shell, which colour many such crystals, are missing. Its magnetic order, with its orbitals, has less symmetry than the given structure, and so adds to any difference between polarisations. Domains, or warmth, would average that part out. With Np, spin–orbit coupling could lower the edge by anything from almost nothing to about 1.2 eV, and no value from this spectrum is corrected for that. If p, d or f levels of Np form a band edge, spin–orbit coupling mixes them, which can brighten a weak or forbidden transition, though not one that parity forbids. r²SCAN misplaces the f levels of Np, so the transitions from or to them are unreliable.", "The remaining notes are on the crystal's structure and ground state.", "In its magnetic order, a distortion shifts atoms by up to 0.02 Å, which is averaged out in the structure that is given."]}, "run_times": {"this_property": ["HSE06 single point with band energies, 2 runs (16 atoms, 24 k-points, bands at 5 k-points, spin-polarised): 8.1 to 10 min each on 16 vCPUs.", "PBEsol+U single point, 3 runs (16 atoms, 9 k-points, spin-polarised): 34 s to 3.7 min each on 4 vCPUs (Intel Xeon), summing to 5.8 min.", "PBEsol+U search for the lowest filling of the orbitals (16 atoms, 9 k-points, spin-polarised, light settings): 2.3 min on 4 vCPUs (Intel Xeon).", "r²SCAN single point with independent-particle optics, 2 runs (16 atoms, 120 k-points, spin-polarised): 71 s (1 k-point for the optics, 58 empty bands) and 22 min (106 empty bands, k·p interpolation between the k-points) on 16 vCPUs.", "Together these used 12 vCPU-hours."]}}